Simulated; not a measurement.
{"material": "amorphous Ga₂Sr₂O₅ on Si", "family": "amorphous insulators on silicon, germanium and other cubic channels", "design": {"channel": "Si", "host": "Ga", "guest": "Sr", "share": 0.5, "nitrogen": 0}, "what": "one periodic stack of amorphous Ga₂Sr₂O₅ and Si(001), with two interfaces", "formula": "Ga28Sr28O86Si88", "method": "A stack is periodic, with two abrupt interfaces on Si(001), and has no native oxide, interlayer, hydrogen or fixed charge. The insulator has just enough extra anions to take the electrons of the faces' cut bonds. The insulator was melted and quenched between the faces by the learned potential PET-MAD, with every mass set to 25 u, under restraints that keep the channel whole, its back bonds free of anions, the anions apart and the film unpolarised. Then r²SCAN relaxed it for up to about eight steps at one k-point, with the channel's inner planes held, and lined up the two sides by the potentials at their atoms. The insulator's edges are medians over 6 cells of the glass alone, which PET-MAD quenched and r²SCAN relaxed. They are from PBE0 with 1/ε∞ of exact exchange, in one snapshot of PET-MAD's zero-point and 300 K vibrations. The channel's edges are HSE06's at r²SCAN's lattice, with the valence edge raised as spin–orbit coupling raises r²SCAN's. The code is our DFT code, but for the channel's lattice and spin–orbit shift and the glass's ε∞, which are VASP's.", "check_against_measurements": {"summary": "This method failed its check, against internal photoemission from one group on 12 channels and photoemission from seven groups on silicon. Between channels, a change in the insulator's conduction edge over the channel's valence edge was 0.68 eV off (root mean square), where 0.5 was allowed and predicting no change gives 0.70. A change of insulator was 0.69 eV off for electrons, against 0.64, and 0.87 for holes, against 0.92. Without silica, both were about twice as far off as predicting no change. Against internal photoemission, the conduction edges of insulators other than silica lay 0.5 eV too low on silicon, on average, and 0.5 eV too high on germanium. Barriers for holes were 0.7 eV too high on average, and Al₂O₃'s and HfO₂'s on silicon 0.9 to 2.3 eV too high. Nine of the alloy channels weren't compared, SiGe among them. The channel's gap, which the barrier for electrons subtracts, is unchecked, as are the density, the permittivity and the bonds.", "properties": {}}, "caveats": ["The potential feels no long-range field, and it sets where the ions near the interface end up, and so the interface's dipole. Melting eight pairs again in r²SCAN moved their mean barriers by up to 0.7 eV, and the standard errors leave that out.", "A stack has a gap if r²SCAN gives it over 0.3 eV at its one k-point. The others are averaged in, and the mean is unsound if they are the majority.", "By our own rule, a cell is partly crystallised if its cations' strongest Bragg peak is over half a perfect crystal's. Glassy ones have 0.15 to 0.4 of it, and some lie between.", "The hybrid's gaps of these glasses can miss those of real films by about 2 eV either way. Silica's is 9.9 eV against a measured 8.9 (Afanas'ev and Stesmans, 2000)."], "this_stack": {"electron_barrier_ev": 1.146, "hole_barrier_ev": 2.998, "r2scan_gap_at_one_k_point_ev": 1.2}, "mean_of_all_stacks": {"electron_barrier_ev": 0.602, "hole_barrier_ev": 3.541, "percent_with_a_gap": 90.0}, "partly_crystallised": false, "strongest_bragg_peak_of_the_cations": 0.137, "mean_atom_of_the_channel_faces": {"bonds_to_insulator_anions": 2.0, "bonds_to_insulator_cations": 0.0, "bonds_along_the_face": 0.0, "share_with_under_four_bonds": 0.0}, "largest_force_left_ev_angstrom": 0.05, "quench_ps": 13.8, "structure_from_learned_potential": {"lattice_angstrom": [[10.88, 0.0, 0.0], [0.0, 10.88, 0.0], [0.0, 0.0, 34.242]], "sites_fractional": [["Si", 0.9981, 0.9853, 0.3953], ["Si", 0.2554, 0.2872, 0.3958], ["Si", 0.9721, 0.4835, 0.3961], ["Si", 0.2654, 0.7751, 0.3992], ["Si", 0.4848, 0.9749, 0.3981], ["Si", 0.7673, 0.2667, 0.3966], ["Si", 0.4675, 0.4876, 0.4017], ["Si", 0.7767, 0.7883, 0.3957], ["Si", 0.1207, 0.3884, 0.3548], ["Si", 0.3712, 0.1285, 0.3621], ["Si", 0.1291, 0.8734, 0.3557], ["Si", 0.3719, 0.6299, 0.3596], ["Si", 0.6172, 0.3779, 0.3608], ["Si", 0.8818, 0.1289, 0.3581], ["Si", 0.6276, 0.8813, 0.3559], ["Si", 0.8725, 0.6326, 0.358], ["Si", 0.0026, 0.2519, 0.3172], ["Si", 0.2528, 0.0047, 0.3183], ["Si", 0.0019, 0.749, 0.3174], ["Si", 0.2522, 0.508, 0.3171], ["Si", 0.4977, 0.2491, 0.3197], ["Si", 0.7536, 0.0064, 0.3175], ["Si", 0.502, 0.7489, 0.3184], ["Si", 0.7455, 0.5012, 0.3194], ["Si", 0.125, 0.125, 0.278], ["Si", 0.375, 0.375, 0.278], ["Si", 0.125, 0.625, 0.278], ["Si", 0.375, 0.875, 0.278], ["Si", 0.625, 0.125, 0.278], ["Si", 0.875, 0.375, 0.278], ["Si", 0.625, 0.625, 0.278], ["Si", 0.875, 0.875, 0.278], ["Si", 0.0, 0.0, 0.2383], ["Si", 0.25, 0.25, 0.2383], ["Si", 0.0, 0.5, 0.2383], ["Si", 0.25, 0.75, 0.2383], ["Si", 0.5, 0.0, 0.2383], ["Si", 0.75, 0.25, 0.2383], ["Si", 0.5, 0.5, 0.2383], ["Si", 0.75, 0.75, 0.2383], ["Si", 0.125, 0.375, 0.1986], ["Si", 0.375, 0.125, 0.1986], ["Si", 0.125, 0.875, 0.1986], ["Si", 0.375, 0.625, 0.1986], ["Si", 0.625, 0.375, 0.1986], ["Si", 0.875, 0.125, 0.1986], ["Si", 0.625, 0.875, 0.1986], ["Si", 0.875, 0.625, 0.1986], ["Si", 0.0, 0.25, 0.1589], ["Si", 0.25, 0.0, 0.1589], ["Si", 0.0, 0.75, 0.1589], ["Si", 0.25, 0.5, 0.1589], ["Si", 0.5, 0.25, 0.1589], ["Si", 0.75, 0.0, 0.1589], ["Si", 0.5, 0.75, 0.1589], ["Si", 0.75, 0.5, 0.1589], ["Si", 0.125, 0.125, 0.1191], ["Si", 0.375, 0.375, 0.1191], ["Si", 0.125, 0.625, 0.1191], ["Si", 0.375, 0.875, 0.1191], ["Si", 0.625, 0.125, 0.1191], ["Si", 0.875, 0.375, 0.1191], ["Si", 0.625, 0.625, 0.1191], ["Si", 0.875, 0.875, 0.1191], ["Si", 0.9986, 0.0014, 0.0773], ["Si", 0.2469, 0.2518, 0.0802], ["Si", 0.0, 0.5043, 0.08], ["Si", 0.2497, 0.7462, 0.0785], ["Si", 0.5005, 0.0021, 0.0797], ["Si", 0.7503, 0.2462, 0.0776], ["Si", 0.5067, 0.4954, 0.079], ["Si", 0.7463, 0.7522, 0.0803], ["Si", 0.1314, 0.386, 0.0408], ["Si", 0.3692, 0.1243, 0.0416], ["Si", 0.1193, 0.8676, 0.0381], ["Si", 0.3818, 0.6196, 0.0402], ["Si", 0.6231, 0.3656, 0.0368], ["Si", 0.8761, 0.128, 0.0345], ["Si", 0.6257, 0.8773, 0.0396], ["Si", 0.8692, 0.6271, 0.0415], ["Si", 0.9937, 0.285, 0.0004], ["Si", 0.2653, 0.9782, 0.0026], ["Si", 0.9725, 0.7613, 0.9988], ["Si", 0.279, 0.4838, 0.9986], ["Si", 0.4708, 0.2583, 0.9985], ["Si", 0.7604, 0.9797, 0.9958], ["Si", 0.4831, 0.7647, 0.0017], ["Si", 0.7719, 0.4789, 0.0022], ["O", 0.8093, 0.3045, 0.9063], ["Ga", 0.1856, 0.1177, 0.4598], ["O", 0.4205, 0.4984, 0.8252], ["O", 0.2141, 0.7321, 0.4407], ["Sr", 0.4211, 0.1466, 0.7535], ["O", 0.0584, 0.9937, 0.6745], ["Sr", 0.3636, 0.5113, 0.7398], ["Ga", 0.2212, 0.0074, 0.6735], ["Ga", 0.1509, 0.4779, 0.6481], ["O", 0.1488, 0.8915, 0.5849], ["O", 0.6351, 0.8638, 0.5307], ["O", 0.2442, 0.9721, 0.8205], ["O", 0.3484, 0.144, 0.4553], ["O", 0.5325, 0.9067, 0.7215], ["Ga", 0.7368, 0.4506, 0.9126], ["O", 0.5971, 0.4964, 0.6593], ["Ga", 0.7036, 0.2374, 0.4896], ["O", 0.0839, 0.1338, 0.883], ["O", 0.5298, 0.7368, 0.9575], ["Ga", 0.979, 0.1447, 0.5158], ["Sr", 0.8125, 0.5497, 0.6699], ["O", 0.0727, 0.0216, 0.4345], ["O", 0.8487, 0.5614, 0.8907], ["O", 0.0676, 0.424, 0.562], ["Sr", 0.8456, 0.4529, 0.5456], ["Sr", 0.2669, 0.2291, 0.9181], ["Sr", 0.4613, 0.9525, 0.9341], ["Sr", 0.6363, 0.1731, 0.9029], ["Ga", 0.7832, 0.2344, 0.7414], ["O", 0.6127, 0.2725, 0.8358], ["O", 0.2938, 0.1351, 0.6461], ["Sr", 0.2651, 0.0858, 0.5724], ["Ga", 0.0123, 0.2941, 0.5915], ["O", 0.7247, 0.0014, 0.6434], ["Sr", 0.1568, 0.7507, 0.8004], ["Ga", 0.2234, 0.7392, 0.5803], ["O", 0.2309, 0.0273, 0.9594], ["O", 0.7075, 0.9975, 0.9518], ["O", 0.7928, 0.6062, 0.7393], ["O", 0.7691, 0.7936, 0.8624], ["Sr", 0.066, 0.0166, 0.7509], ["O", 0.9778, 0.9513, 0.5113], ["O", 0.3115, 0.8583, 0.6678], ["Ga", 0.5682, 0.4338, 0.8404], ["O", 0.8309, 0.6649, 0.5183], ["O", 0.6933, 0.7167, 0.6017], ["Ga", 0.1101, 0.066, 0.8352], ["O", 0.0635, 0.2537, 0.9601], ["O", 0.1522, 0.2675, 0.4316], ["O", 0.7763, 0.8422, 0.7818], ["Sr", 0.735, 0.5431, 0.4566], ["Sr", 0.0647, 0.3701, 0.7484], ["Ga", 0.0802, 0.3841, 0.4689], ["Ga", 0.7764, 0.8436, 0.6294], ["O", 0.2404, 0.5478, 0.9585], ["O", 0.0262, 0.7917, 0.7447], ["Sr", 0.0135, 0.0464, 0.9396], ["O", 0.1921, 0.6261, 0.6193], ["O", 0.2174, 0.4493, 0.4892], ["Ga", 0.4602, 0.0509, 0.4814], ["O", 0.4849, 0.0235, 0.5864], ["Sr", 0.4043, 0.6143, 0.9066], ["O", 0.5572, 0.1622, 0.5076], ["Ga", 0.3717, 0.8565, 0.7199], ["O", 0.6544, 0.1402, 0.7589], ["O", 0.3772, 0.8734, 0.4086], ["O", 0.1504, 0.1475, 0.51], ["O", 0.9891, 0.6998, 0.9567], ["O", 0.2161, 0.4359, 0.8817], ["O", 0.8505, 0.7742, 0.6705], ["Sr", 0.5491, 0.7899, 0.7939], ["O", 0.0087, 0.5221, 0.441], ["O", 0.3516, 0.7343, 0.7559], ["O", 0.5076, 0.5385, 0.4443], ["O", 0.8752, 0.8782, 0.9866], ["O", 0.7628, 0.3192, 0.6949], ["O", 0.5558, 0.9952, 0.4395], ["Ga", 0.2073, 0.494, 0.5419], ["O", 0.3647, 0.3792, 0.4123], ["O", 0.0862, 0.3176, 0.6386], ["O", 0.674, 0.3944, 0.5035], ["O", 0.0512, 0.5307, 0.6876], ["Ga", 0.3883, 0.9747, 0.8487], ["O", 0.9542, 0.3084, 0.4938], ["O", 0.8351, 0.3546, 0.777], ["Sr", 0.0764, 0.7587, 0.6745], ["O", 0.8915, 0.393, 0.989], ["Sr", 0.7596, 0.7449, 0.9328], ["O", 0.8589, 0.3853, 0.4066], ["Ga", 0.0036, 0.9456, 0.5643], ["O", 0.3686, 0.3658, 0.9859], ["Ga", 0.891, 0.7181, 0.7648], ["Ga", 0.598, 0.3682, 0.6921], ["Ga", 0.6356, 0.1208, 0.8114], ["Ga", 0.3236, 0.2777, 0.6761], ["O", 0.8946, 0.121, 0.7268], ["Ga", 0.8345, 0.913, 0.8287], ["Sr", 0.0412, 0.4963, 0.9289], ["O", 0.315, 0.4381, 0.6587], ["Sr", 0.3682, 0.7001, 0.4922], ["Sr", 0.7553, 0.9473, 0.4746], ["O", 0.8434, 0.2978, 0.5964], ["O", 0.0734, 0.1905, 0.7999], ["Sr", 0.9035, 0.2593, 0.8422], ["O", 0.5769, 0.4285, 0.7452], ["O", 0.1869, 0.5081, 0.789], ["O", 0.3729, 0.8708, 0.9947], ["O", 0.4215, 0.8218, 0.8716], ["Ga", 0.7229, 0.4817, 0.7673], ["O", 0.3938, 0.7538, 0.571], ["O", 0.7247, 0.7492, 0.4374], ["Sr", 0.9117, 0.1593, 0.6583], ["O", 0.501, 0.1868, 0.959], ["Sr", 0.4491, 0.5668, 0.6132], ["O", 0.7239, 0.5337, 0.9608], ["O", 0.2787, 0.0053, 0.7265], ["O", 0.3872, 0.9313, 0.5109], ["O", 0.3705, 0.4732, 0.5518], ["O", 0.4132, 0.0964, 0.8849], ["O", 0.5084, 0.008, 0.8102], ["Sr", 0.0319, 0.7407, 0.4833], ["Ga", 0.2583, 0.4583, 0.8325], ["O", 0.8062, 0.1293, 0.5152], ["O", 0.2677, 0.2977, 0.7267], ["Sr", 0.4312, 0.3609, 0.492], ["Sr", 0.751, 0.9376, 0.7174], ["O", 0.0153, 0.1232, 0.5734], ["O", 0.0003, 0.9334, 0.8244], ["O", 0.7663, 0.0663, 0.8417], ["O", 0.4921, 0.2359, 0.6857], ["Sr", 0.5001, 0.0196, 0.6561], ["Ga", 0.7524, 0.7631, 0.5534], ["Sr", 0.698, 0.1086, 0.5765], ["O", 0.8869, 0.889, 0.4106], ["Ga", 0.4833, 0.8896, 0.555], ["O", 0.5792, 0.4699, 0.8934], ["O", 0.9432, 0.6464, 0.8114], ["O", 0.1751, 0.6659, 0.5332], ["Ga", 0.814, 0.6374, 0.8443], ["O", 0.683, 0.549, 0.8177], ["O", 0.8561, 0.8843, 0.5812], ["O", 0.7242, 0.2045, 0.437]]}, "structure_after_r2scan": {"lattice_angstrom": [[10.88, 0.0, 0.0], [0.0, 10.88, 0.0], [0.0, 0.0, 34.242]], "sites_fractional": [["Si", 0.9955, 0.9804, 0.3952], ["Si", 0.2575, 0.2811, 0.3945], ["Si", 0.9746, 0.4778, 0.3958], ["Si", 0.2669, 0.7713, 0.3983], ["Si", 0.4879, 0.9689, 0.3975], ["Si", 0.7663, 0.2644, 0.3954], ["Si", 0.4689, 0.4816, 0.4012], ["Si", 0.7769, 0.7804, 0.395], ["Si", 0.1222, 0.3839, 0.3543], ["Si", 0.3737, 0.1237, 0.3623], ["Si", 0.1291, 0.8717, 0.3558], ["Si", 0.3736, 0.6261, 0.3596], ["Si", 0.6179, 0.3761, 0.36], ["Si", 0.8813, 0.1256, 0.3582], ["Si", 0.6292, 0.8765, 0.3554], ["Si", 0.8763, 0.6284, 0.3578], ["Si", 0.0013, 0.2498, 0.3169], ["Si", 0.2527, 0.0034, 0.3182], ["Si", 0.002, 0.7486, 0.317], ["Si", 0.252, 0.5066, 0.3169], ["Si", 0.4967, 0.2478, 0.3194], ["Si", 0.753, 0.0045, 0.3173], ["Si", 0.5012, 0.747, 0.318], ["Si", 0.7464, 0.5001, 0.319], ["Si", 0.125, 0.125, 0.278], ["Si", 0.375, 0.375, 0.278], ["Si", 0.125, 0.625, 0.278], ["Si", 0.375, 0.875, 0.278], ["Si", 0.625, 0.125, 0.278], ["Si", 0.875, 0.375, 0.278], ["Si", 0.625, 0.625, 0.278], ["Si", 0.875, 0.875, 0.278], ["Si", 0.0, 0.0, 0.2383], ["Si", 0.25, 0.25, 0.2383], ["Si", 0.0, 0.5, 0.2383], ["Si", 0.25, 0.75, 0.2383], ["Si", 0.5, 0.0, 0.2383], ["Si", 0.75, 0.25, 0.2383], ["Si", 0.5, 0.5, 0.2383], ["Si", 0.75, 0.75, 0.2383], ["Si", 0.125, 0.375, 0.1986], ["Si", 0.375, 0.125, 0.1986], ["Si", 0.125, 0.875, 0.1986], ["Si", 0.375, 0.625, 0.1986], ["Si", 0.625, 0.375, 0.1986], ["Si", 0.875, 0.125, 0.1986], ["Si", 0.625, 0.875, 0.1986], ["Si", 0.875, 0.625, 0.1986], ["Si", 0.0, 0.25, 0.1589], ["Si", 0.25, 0.0, 0.1589], ["Si", 0.0, 0.75, 0.1589], ["Si", 0.25, 0.5, 0.1589], ["Si", 0.5, 0.25, 0.1589], ["Si", 0.75, 0.0, 0.1589], ["Si", 0.5, 0.75, 0.1589], ["Si", 0.75, 0.5, 0.1589], ["Si", 0.125, 0.125, 0.1191], ["Si", 0.375, 0.375, 0.1191], ["Si", 0.125, 0.625, 0.1191], ["Si", 0.375, 0.875, 0.1191], ["Si", 0.625, 0.125, 0.1191], ["Si", 0.875, 0.375, 0.1191], ["Si", 0.625, 0.625, 0.1191], ["Si", 0.875, 0.875, 0.1191], ["Si", 0.9985, 0.0002, 0.0774], ["Si", 0.2477, 0.2509, 0.0804], ["Si", 0.0001, 0.5034, 0.0801], ["Si", 0.25, 0.7461, 0.0789], ["Si", 0.5007, 0.0014, 0.0798], ["Si", 0.7506, 0.2458, 0.0778], ["Si", 0.5068, 0.4946, 0.0793], ["Si", 0.7474, 0.7512, 0.0805], ["Si", 0.13, 0.3834, 0.0413], ["Si", 0.3689, 0.1227, 0.0416], ["Si", 0.1188, 0.8657, 0.0384], ["Si", 0.3804, 0.6178, 0.041], ["Si", 0.6223, 0.3643, 0.037], ["Si", 0.8752, 0.126, 0.0346], ["Si", 0.6255, 0.8753, 0.0401], ["Si", 0.8688, 0.6252, 0.0414], ["Si", 0.9929, 0.2827, 0.0007], ["Si", 0.2655, 0.9758, 0.003], ["Si", 0.9729, 0.7584, 0.9989], ["Si", 0.2771, 0.4814, 0.9997], ["Si", 0.47, 0.2568, 0.9988], ["Si", 0.7609, 0.9758, 0.9965], ["Si", 0.483, 0.7624, 0.0028], ["Si", 0.771, 0.4769, 0.0023], ["O", 0.8081, 0.2992, 0.907], ["Ga", 0.1909, 0.1052, 0.4586], ["O", 0.4227, 0.4588, 0.819], ["O", 0.2154, 0.7258, 0.4398], ["Sr", 0.4217, 0.1315, 0.7552], ["O", 0.0602, 0.9779, 0.6746], ["Sr", 0.3691, 0.4955, 0.7431], ["Ga", 0.2229, 0.9914, 0.6741], ["Ga", 0.1493, 0.4609, 0.6478], ["O", 0.1624, 0.8786, 0.5836], ["O", 0.6502, 0.8553, 0.537], ["O", 0.2474, 0.9691, 0.8197], ["O", 0.3547, 0.1284, 0.4566], ["O", 0.5329, 0.8955, 0.7225], ["Ga", 0.7343, 0.4449, 0.9129], ["O", 0.594, 0.4801, 0.6601], ["Ga", 0.7066, 0.2228, 0.4889], ["O", 0.0876, 0.1281, 0.8834], ["O", 0.5286, 0.7327, 0.9584], ["Ga", 0.9844, 0.1283, 0.5145], ["Sr", 0.809, 0.5396, 0.6693], ["O", 0.0692, 0.0166, 0.4347], ["O", 0.8469, 0.5549, 0.8913], ["O", 0.0664, 0.4086, 0.5621], ["Sr", 0.8452, 0.4365, 0.5452], ["Sr", 0.2707, 0.224, 0.919], ["Sr", 0.4594, 0.9461, 0.9342], ["Sr", 0.6393, 0.1638, 0.9044], ["Ga", 0.7856, 0.2221, 0.7416], ["O", 0.6251, 0.2609, 0.8371], ["O", 0.2958, 0.1199, 0.6473], ["Sr", 0.2701, 0.0805, 0.5735], ["Ga", 0.0118, 0.2766, 0.5908], ["O", 0.7254, 0.9815, 0.6425], ["Sr", 0.1614, 0.7404, 0.802], ["Ga", 0.2295, 0.7225, 0.5801], ["O", 0.232, 0.0234, 0.9595], ["O", 0.7071, 0.993, 0.9524], ["O", 0.7967, 0.5945, 0.7397], ["O", 0.7661, 0.7832, 0.8615], ["Sr", 0.067, 0.0046, 0.7515], ["O", 0.9806, 0.933, 0.5117], ["O", 0.3136, 0.8423, 0.669], ["Ga", 0.5715, 0.4198, 0.84], ["O", 0.8343, 0.6504, 0.5173], ["O", 0.719, 0.6883, 0.6038], ["Ga", 0.1115, 0.0582, 0.836], ["O", 0.0629, 0.2523, 0.9602], ["O", 0.1592, 0.2568, 0.4313], ["O", 0.7826, 0.8324, 0.7815], ["Sr", 0.7338, 0.5305, 0.4563], ["Sr", 0.0649, 0.361, 0.7488], ["Ga", 0.0844, 0.3719, 0.4681], ["Ga", 0.7876, 0.8263, 0.6308], ["O", 0.2375, 0.5455, 0.9595], ["O", 0.0339, 0.7773, 0.7459], ["Sr", 0.0141, 0.0445, 0.9405], ["O", 0.1933, 0.6095, 0.619], ["O", 0.2213, 0.4368, 0.4889], ["Ga", 0.4672, 0.032, 0.481], ["O", 0.4818, 0.005, 0.5861], ["Sr", 0.4023, 0.6058, 0.9105], ["O", 0.5636, 0.1425, 0.508], ["Ga", 0.3728, 0.8426, 0.7212], ["O", 0.6572, 0.1286, 0.7598], ["O", 0.3773, 0.8711, 0.4084], ["O", 0.1557, 0.1287, 0.5092], ["O", 0.9898, 0.6972, 0.9565], ["O", 0.2269, 0.4369, 0.8829], ["O", 0.8541, 0.763, 0.6741], ["Sr", 0.5542, 0.7808, 0.7946], ["O", 0.0141, 0.5115, 0.441], ["O", 0.3564, 0.7215, 0.7579], ["O", 0.5075, 0.529, 0.4446], ["O", 0.876, 0.8754, 0.9867], ["O", 0.7636, 0.303, 0.6944], ["O", 0.5639, 0.9846, 0.4384], ["Ga", 0.2081, 0.4749, 0.5421], ["O", 0.3666, 0.3723, 0.4114], ["O", 0.0831, 0.3016, 0.6382], ["O", 0.6748, 0.3792, 0.5034], ["O", 0.0486, 0.5154, 0.6867], ["Ga", 0.3891, 0.9664, 0.8489], ["O", 0.9611, 0.2936, 0.4934], ["O", 0.8381, 0.3434, 0.7766], ["Sr", 0.0793, 0.7425, 0.6759], ["O", 0.8908, 0.3913, 0.9891], ["Sr", 0.7602, 0.7402, 0.9328], ["O", 0.86, 0.3812, 0.4061], ["Ga", 0.0147, 0.9309, 0.5642], ["O", 0.3684, 0.3652, 0.9863], ["Ga", 0.8957, 0.706, 0.7649], ["Ga", 0.5991, 0.352, 0.6927], ["Ga", 0.6406, 0.1093, 0.8124], ["Ga", 0.3242, 0.2617, 0.6779], ["O", 0.8957, 0.1075, 0.7267], ["Ga", 0.8387, 0.9017, 0.8289], ["Sr", 0.0405, 0.4912, 0.93], ["O", 0.3118, 0.4195, 0.6592], ["Sr", 0.3679, 0.679, 0.4896], ["Sr", 0.7588, 0.9251, 0.4763], ["O", 0.8434, 0.2755, 0.5945], ["O", 0.071, 0.1803, 0.8004], ["Sr", 0.9011, 0.2514, 0.8426], ["O", 0.582, 0.4148, 0.7453], ["O", 0.1864, 0.5, 0.7903], ["O", 0.373, 0.8683, 0.9952], ["O", 0.4163, 0.8119, 0.8715], ["Ga", 0.7261, 0.4705, 0.7674], ["O", 0.4009, 0.7308, 0.5708], ["O", 0.7254, 0.7366, 0.4366], ["Sr", 0.9117, 0.1428, 0.6578], ["O", 0.4985, 0.1868, 0.9586], ["Sr", 0.4435, 0.5411, 0.6139], ["O", 0.72, 0.529, 0.9607], ["O", 0.2795, 0.9911, 0.7272], ["O", 0.4048, 0.9026, 0.5083], ["O", 0.3666, 0.4377, 0.5543], ["O", 0.4149, 0.0894, 0.8845], ["O", 0.5134, 0.9966, 0.8115], ["Sr", 0.0354, 0.7247, 0.4828], ["Ga", 0.261, 0.4458, 0.8327], ["O", 0.8122, 0.1137, 0.5127], ["O", 0.2679, 0.2831, 0.7284], ["Sr", 0.433, 0.3404, 0.4915], ["Sr", 0.7506, 0.9272, 0.7177], ["O", 0.0219, 0.1076, 0.5724], ["O", 0.0047, 0.9218, 0.8259], ["O", 0.7711, 0.0542, 0.8424], ["O", 0.4921, 0.22, 0.6877], ["Sr", 0.5016, 0.0042, 0.6561], ["Ga", 0.7674, 0.7453, 0.5555], ["Sr", 0.7001, 0.0819, 0.5739], ["O", 0.8849, 0.8831, 0.4102], ["Ga", 0.4874, 0.869, 0.5553], ["O", 0.577, 0.4639, 0.8924], ["O", 0.9447, 0.6354, 0.8121], ["O", 0.1804, 0.6476, 0.5334], ["Ga", 0.8139, 0.6273, 0.8443], ["O", 0.6834, 0.5381, 0.8175], ["O", 0.8734, 0.8627, 0.5835], ["O", 0.7185, 0.2053, 0.4356]]}, "definitions": "The barrier for holes is the channel's valence edge less the insulator's, and that for electrons is the insulator's conduction edge less the channel's. By our own rule, the glass's valence edge passes over one filled level for every 20 anions, which in oxides usually puts it 0.2 to 0.7 eV under the highest, and with nitrogen can put it further. Its conduction edge passes over up to as many empty levels that are spread over fewer than ten atoms.", "run_times": ["r²SCAN and HSE06 on the channel's crystal in our DFT code (8 atoms): 26 s on 16 vCPUs (Intel Xeon).", "melt, quench and vibrations of the glass with PET-MAD, 6 runs (108 atoms): 1,003 to 1,596 s each on 4 vCPUs (AMD EPYC, Intel Xeon).", "r²SCAN relaxation of the glass in our DFT code, 6 runs (108 atoms): 214 to 1,415 s each on 16 vCPUs (Intel Xeon).", "levels of the glass in our DFT code, once with HSE06 and twice with dielectric-dependent PBE0, 6 runs (108 atoms): 373 to 773 s each on 16 vCPUs (AMD EPYC, Intel Xeon).", "melt and quench of the insulator on the channel with PET-MAD, 10 runs (230 atoms): 695 to 1,423 s each on 16 vCPUs (AMD EPYC, Intel Xeon).", "r²SCAN relaxation of the stack in our DFT code, 10 runs (230 atoms): 183 to 708 s each on 16 vCPUs (AMD EPYC, Intel Xeon)."]}